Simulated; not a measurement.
{"what": "Modifying a surface, as before an etch: added Br, on bare Mo(110)", "coverage": "12 Br atoms in the cell, which is 14.3 per nm², or 1 for each (1×1) cell of the unreconstructed face", "series": "The coverage changes, through 1, 3, 4, 6, 9 and 12 in the cell.", "method": "Plane-wave PAW DFT in our DFT code, with a smooth cutoff centred on 570 eV, a shifted 4×4 mesh, a dipole correction, and Gaussian smearing of 0.2 eV, extrapolated to zero. Slabs and gases were relaxed in r²SCAN+rVV10. RPBE and rev-vdW-DF2 are single points on the r²SCAN+rVV10 structures and lattice, and of those only rev-vdW-DF2 has dispersion. The cell keeps the untreated lattice, so a modified layer can be strained. Energies have no zero-point, thermal or spin–orbit terms, and none is a barrier. Each slab's energy had a search for lower electronic states, spin-polarised ones included. Each gas is the lowest of a few shapes, in each functional's own lowest spin, which needn't be the measured ground state.", "starting_surface": "Mo₆₀, over 83.9 Å². The slab was cut from the bulk crystal, with 5 atomic layers. The lowest 2 are held at the bulk's places.", "search": "Basin hopping with short anneals, on the learned potentials PET-MAD-XS and PET-MAD-S (1.6), which have no spin, tried 19,820 structures, with the added atoms on the surface, in its bonds and beneath it. From the lowest, 200 more were tried on another learned potential. In at least one round the lowest there didn't count, as part of its layer had come off or stood too high. The lowest structures on like materials, at a lower coverage (repeated at other sites) and with other added elements were also tried here, first on a learned potential. The surface's own atoms could move, but none was added or lost. A structure didn't count if a molecule had come off, if two like added atoms had bonded, if one lay among the held atoms, or if it stood over 6 Å above the starting top. As that limit had refused lower structures here, a last search of 3,190 more, and then on the other potential, allowed 9 Å. DFT calculated 26 of them and relaxed 15, with PET-MAD-S choosing the optimiser's steps. DFT ranked them without spin, apart from the few that had a search for lower states, and then tried 20 of the others again with spin. The lowest in this cell needn't be the real surface's form, nor one that it can reach.", "known_errors": "This kind's check against measurements passed for structures, and missed for energies and levels. In r²SCAN+rVV10, 25 bond lengths of adatoms on metals, Si and Ge were off by a mean 1.3% (0.03 Å), and the commonest site was right in all 30 layers, though for I on Ni(100) the lowest structure was a rebuilt one, and not the measured overlayer. It overbound H, O, Cl and I on metals by a mean 12% of the bond to the free atom (0.41 eV in 14 cases, against a mark of 8%), and by 28% in the four with a halogen. On those 14, rev-vdW-DF2 erred by 12% and RPBE by 5%. They take the lowest calculated coverage, which can be below the measured one. In r²SCAN+rVV10, eight changes of a work function, ionisation energy or electron affinity were off by a mean 38% (0.51 eV, against a mark of 25%), and 11 of 12 measured signs were right. The largest error was 87% (2.6 eV), for O on diamond, where the search found a rebuilt layer that the real surface needn't have. Against nine measured enthalpies of reactions among main-group gases, the bare electronic energies were off by a mean 2% (0.16 eV) in r²SCAN+rVV10, 8% in RPBE, 5% in rev-vdW-DF2 and 2% in HSE06. Against four of tungsten's fluorides, which also lack spin–orbit coupling, r²SCAN+rVV10 overbound by a mean 7% (0.9 eV). Removal energies haven't been checked against measurements, and aren't etch rates. They can jump by several eV between coverages, with how well the hole heals. Of about 1,600 whose remaining atoms another calculation also reached, a fifth were over 10% lower with the rest in its lowest known form. RPBE's removal energies can be far below the others'. In one test each on Si, TiN and HfO₂, relaxing the slabs in RPBE at its own volume raised them by 1, 5 and 19% (up to 0.65 eV), which closed under a fifth of that difference. A second search, twice as hard and from another seed, ended over 0.05 eV a cell above or below the first in 3 of 78 plain overlayers, and in 33 of 76 rebuilt layers. Those 33 differed by a median 3% of the mean reaction energy (0.04 eV), and four by over 10%. On the same structures and one k-point, VASP differed from our DFT code by a mean 0.7% in both 173 reaction energies (0.01 eV) and 100 removal energies (0.03 eV). Lower structures can still have been missed. A rebuilt layer's shift of levels depends on the structure that its search ended in, which all the methods share. In 76 such layers a second search moved it by a mean 22% (0.24 eV) in r²SCAN+rVV10, and by up to 2 eV, with a change of sign. It moved 78 plain overlayers' shifts by a mean 4%, and seven of those by 0.05 to 0.5 eV. We relaxed two coverages of F on this face again in r²SCAN+rVV10, on a slab with two more free layers. That moved their mean energies from F₂ by under 1%, and their changes of the work function by at most 0.07 eV (3%).", "doubts": ["Some of these results are doubtful; see the notes after them."], "lowest_structure_in_r²SCAN+rVV10": "Back bonds broken in the cell: 6. Added atoms that lie beneath a neighbour: 1. Atoms other than H, N, O, S and halogens that lie over 1.2 Å from the starting places that they best match: 1 Mo (up to 6.7 Å; 1 lifted by over 1.5 Å, and at most 5.4). A lifted Mo is in a nearly free MoBr₄ molecule, as its one bond to the rest is 3.08 Å long, against 2.39 for its shortest. DFT also reached a lower structure, which doesn't count, as MoBr₅ had come off it. The lowest that doesn't count lies 0.07 eV a cell below this one (under 1% of the first reaction's size).", "reaction_energies_eV (negative is downhill)": [{"reaction": "1/2 Br₂(g) → Br(surface)", "mean_from_the_starting_surface": {"r²SCAN+rVV10": -1.92, "RPBE": -1.24, "rev-vdW-DF2": -1.7}, "methods_on_its_sign": "they agree", "mean_from_9_to_12_in_the_cell": {"r²SCAN+rVV10": -1.05, "RPBE": -0.84, "rev-vdW-DF2": -0.77}}, {"reaction": "Br(g) → Br(surface)", "mean_from_the_starting_surface": {"r²SCAN+rVV10": -3.09, "RPBE": -2.36, "rev-vdW-DF2": -2.94}, "methods_on_its_sign": "they agree"}, {"reaction": "HBr(g) → Br(surface) + 1/2 H₂(g)", "mean_from_the_starting_surface": {"r²SCAN+rVV10": -1.4, "RPBE": -0.77, "rev-vdW-DF2": -1.26}, "methods_on_its_sign": "they agree"}], "taking_off_an_atom": {"about": "The energy to take one atom of the surface into the gas, alone or with ligands from within 5 Å. PET-MAD-S ranked up to 12 unlike atoms that have enough within that reach, mostly with only their own and the nearest others, and DFT relaxed what the easiest of those left behind. That had no further search, so each value is an upper bound on its reaction's energy in this cell. A lone atom was taken from a modified site. Bonds and moves are net changes, since a like atom can drop into the hole. Only these products were tried.", "from_this_surface": [{"leaves_as": "MoBr₄(g)", "its_unpaired_electrons_in_r²SCAN+rVV10": 2, "energy_eV": {"r²SCAN+rVV10": 0.59, "RPBE": -0.54, "rev-vdW-DF2": 0.48}, "methods_on_the_sign": "they disagree, though the two with dispersion agree", "bonds_cut": {"Mo–Br": 1}, "its_ligands": "It had 4 of its 4 ligands already.", "atoms_tried": 1, "largest_move_of_the_rest_Å": 0.07}, {"leaves_as": "MoBr₅(g)", "its_unpaired_electrons_in_r²SCAN+rVV10": 1, "energy_eV": {"r²SCAN+rVV10": 1.12, "RPBE": -0.95, "rev-vdW-DF2": 0.64}, "methods_on_the_sign": "they disagree, though the two with dispersion agree", "bonds_cut": {"Mo–Br": 2}, "net_bonds_gained_by_the_rest": {"Mo–Br": -4}, "its_ligands": "It had 5 of its 5 ligands already.", "atoms_tried": 1, "largest_move_of_the_rest_Å": 1.18, "with_the_rest_in_its_lowest_known_form": {"about": "Another calculation reached a lower structure of the remaining atoms, by taking MoBr₅ off the surface with added Br (12 in the cell), in another structure of that surface. Getting there from this one may take several hops, which weren't calculated.", "energy_eV": {"r²SCAN+rVV10": 0.82, "RPBE": -1.23, "rev-vdW-DF2": 0.4}}}], "from_the_starting_surface": [{"leaves_as": "Mo(g)", "its_unpaired_electrons_in_r²SCAN+rVV10": 6, "energy_eV": {"r²SCAN+rVV10": 7.62, "RPBE": 7.07, "rev-vdW-DF2": 8.24}, "methods_on_the_sign": "they agree", "bonds_cut": {"Mo–Mo": 6}, "atoms_tried": 1, "largest_move_of_the_rest_Å": 0.08}]}, "the_modified_layer": {"about": "All in r²SCAN+rVV10, as means over each group. For the surface's own atoms, two numbers are the values before and after the modification. Bonds are judged by distance. A back bond joins two of the starting surface's atoms, other than H and terminal groups, and counts as broken once it's 25% longer or another atom has gone into it. ICOHP (more negative for a stronger covalent bond, and not a bond energy) and the bond order ICOBI come from our DFT code's own, still provisional projection, and compare only between bonds of the same elements. Bader's charges are left out where their basins are in doubt. Löwdin's depend on the projection, and show only trends.", "added_atoms": [{"atoms": "7 Br, bonded to 3 Mo", "height_over_those_Å": 1.95, "Bader_charge_e": -0.48, "Löwdin_charge_e": -0.13, "Br–Mo": {"length_Å": 2.659, "range_Å": [2.49, 2.77], "ICOHP_eV": -1.95, "ICOBI": 0.31}}, {"atoms": "4 Br, bonded to 1 Mo", "height_over_those_Å": 0.32, "Bader_charge_e": -0.41, "Löwdin_charge_e": -0.21, "Br–Mo": {"length_Å": 2.397, "ICOHP_eV": -4.35, "ICOBI": 1.01}}, {"atoms": "1 Br, bonded to 3 Mo, with at least one of those over 0.6 Å above it", "height_over_those_Å": 0.55, "Bader_charge_e": -0.54, "Löwdin_charge_e": -0.28, "Br–Mo": {"length_Å": 2.83, "range_Å": [2.7, 3.08], "ICOHP_eV": -1.48, "ICOBI": 0.24}}], "lowest_and_highest_added_atom_over_the_starting_top_Å": [1.51, 7.82], "mean_distance_to_the_nearest_like_added_atom_Å": {"Br": 3.29}, "the_surface's_atoms": [{"atoms": "1 Mo, bonded to 1 Br of the added atoms", "rise_Å": -0.06, "Bader_charge_e": [-0.07, 0.19], "change_of_Löwdin_charge_e": 0.11, "back_bonds_an_atom": {"before": 6.0, "kept": 6.0}, "kept_back_bonds": {"to": "Mo", "length_Å": [2.695, 2.677], "ICOHP_eV": [-2.27, -2.22], "ICOBI": [0.627, 0.583]}}, {"atoms": "8 Mo, bonded to 2 Br of the added atoms", "rise_Å": -0.01, "Bader_charge_e": [-0.07, 0.29], "change_of_Löwdin_charge_e": 0.15, "back_bonds_an_atom": {"before": 6.0, "kept": 5.6, "broken": 0.4}, "kept_back_bonds": {"to": "Mo", "length_Å": [2.693, 2.707], "ICOHP_eV": [-2.27, -2.14], "ICOBI": [0.629, 0.579]}}, {"atoms": "2 Mo, bonded to 3 Br of the added atoms", "rise_Å": 0.23, "Bader_charge_e": [-0.07, 0.4], "change_of_Löwdin_charge_e": 0.18, "back_bonds_an_atom": {"before": 6.0, "kept": 5.5, "broken": 0.5}, "kept_back_bonds": {"to": "Mo", "length_Å": [2.693, 2.795], "ICOHP_eV": [-2.27, -1.82], "ICOBI": [0.629, 0.511]}}, {"atoms": "1 lifted Mo, bonded to 5 Br of the added atoms", "rise_Å": 5.45, "Bader_charge_e": [-0.07, 1.57], "change_of_Löwdin_charge_e": 0.85, "size_of_the_Hirshfeld_moment_μB": [0, 1.6], "back_bonds_an_atom": {"before": 6.0, "kept": 0.0, "broken": 6.0}}], "broken_back_bonds_in_the_cell": 6, "the_cell's_net_and_summed_absolute_moments_μB": {"after": [2.0, 2.0]}}, "levels_eV": {"work_function_before_and_after": {"r²SCAN+rVV10": [4.66, 5.21], "RPBE": [4.38, 4.97], "rev-vdW-DF2": [4.78, 5.22]}, "its_change": {"r²SCAN+rVV10": 0.55, "RPBE": 0.59, "rev-vdW-DF2": 0.44}}, "other_structures": {"others_that_r²SCAN+rVV10_relaxed_to_within_0.01_to_0.2_eV_a_cell": 0, "some_with_other_sites_or_bonds (which needn't be the next lowest)": [{"r²SCAN+rVV10_energy_above_this_one_eV_a_cell": 0.68, "added_atoms": "4 Br bonded to 1 Mo; 3 Br bonded to 3 Mo; 2 Br bonded to 2 Mo; 1 Br bonded to 1 Mo, with at least one of those over 0.6 Å above it; 1 Br bonded to 3 Mo, with at least one of those over 0.6 Å above it; 1 Br bonded to 4 Mo, with at least one of those over 0.6 Å above it. Broken bonds of the surface's own: 12. New ones: 1."}, {"r²SCAN+rVV10_energy_above_this_one_eV_a_cell": 0.77, "added_atoms": "5 Br bonded to 3 Mo; 4 Br bonded to 1 Mo; 1 Br bonded to 1 Mo, with at least one of those over 0.6 Å above it; 1 Br bonded to 2 Mo; 1 Br bonded to 2 Mo, with at least one of those over 0.6 Å above it. Broken bonds of the surface's own: 12. New ones: 1."}, {"r²SCAN+rVV10_energy_above_this_one_eV_a_cell": 1.01, "added_atoms": "4 Br bonded to 1 Mo; 4 Br bonded to 3 Mo; 2 Br bonded to 4 Mo, with at least one of those over 0.6 Å above it; 1 Br bonded to 2 Mo, with at least one of those over 0.6 Å above it; 1 Br bonded to 4 Mo. Broken bonds of the surface's own: 6."}]}, "structure": {"about": "Relaxed in r²SCAN+rVV10, in Cartesian Å, and without its 36 deepest atoms.", "cell": [[10.428, 0.0, 0.0], [-3.792, 8.044, 0.0], [0.0, 0.0, 28.0]], "added": ["Br 5.29 6.47 18.62", "Br 3.17 4.77 16.20", "Br 7.15 5.22 15.76", "Br 8.48 0.52 15.72", "Br 4.59 6.11 13.21", "Br -1.32 6.24 12.98", "Br 1.46 4.44 12.98", "Br 1.84 7.72 12.96", "Br 8.82 3.02 12.96", "Br 5.55 3.11 12.90", "Br 2.79 1.44 12.57", "Br 0.11 0.25 12.31"], "others": ["Mo 5.05 6.25 16.25", "Mo -0.51 4.67 11.05", "Mo 0.00 7.45 11.01", "Mo 2.27 5.97 10.90", "Mo 4.81 4.72 10.89", "Mo 7.17 3.35 10.83", "Mo 5.01 7.29 10.82", "Mo -2.77 6.16 10.80", "Mo 6.59 0.62 10.74", "Mo 1.96 3.26 10.74", "Mo 4.38 2.11 10.73", "Mo 9.46 1.95 10.69", "Mo 0.92 5.39 8.75", "Mo -1.45 6.72 8.73", "Mo 0.49 2.67 8.70", "Mo 3.31 4.03 8.70", "Mo 6.15 5.36 8.70", "Mo -1.88 4.05 8.67", "Mo 1.42 8.04 8.66", "Mo 2.86 1.31 8.64", "Mo 8.07 1.35 8.64", "Mo 3.75 6.68 8.63", "Mo 6.61 8.03 8.63", "Mo 5.73 2.71 8.60"]}, "notes_on_the_results": {"doubts": ["In r²SCAN+rVV10 the program warned of: density in vacuum.", "In RPBE the program warned of: density in vacuum.", "In rev-vdW-DF2 the program warned of: density in vacuum."]}, "run_times": ["r²SCAN+rVV10 relaxation of the starting surface in our DFT code, with other functionals' single points (60 atoms): 2,404 s on 16 vCPUs (AMD EPYC).", "r²SCAN+rVV10 relaxations of a gas in our DFT code, with other functionals' single points, 7 runs (1 to 6 atoms): 29 to 1,034 s each on 8 vCPUs (AMD EPYC).", "relaxations with the treatment undone, on the learned potential PET-MAD-S (1.6): 32 s on 32 vCPUs (AMD EPYC 9755).", "r²SCAN+rVV10 relaxations of the surfaces that products leave behind, in our DFT code, with other functionals' single points, 2 runs (59 to 66 atoms): 1,392 to 4,781 s each on 32 vCPUs (AMD EPYC, AMD EPYC 9755).", "basin hopping on the learned potentials PET-MAD-XS and PET-MAD-S (1.6), 3 runs (72 atoms): 1,040 to 1,727 s each on 16 vCPUs (AMD EPYC, Intel Xeon).", "random changes to structures, with no calculation, 3 runs: 3 to 5 s each on 4 vCPUs (AMD EPYC, Intel Xeon).", "relaxations with a learned potential, and not DFT, 8 runs (72 atoms): 1 to 24 s each on one shared H100.", "r²SCAN+rVV10 relaxations of a coverage's candidates in our DFT code, with other functionals' single points, 4 runs (72 atoms): 5,235 to 11,774 s each on 32 vCPUs (AMD EPYC, AMD EPYC 9755, Intel Xeon)."]}